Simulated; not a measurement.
{"series": "The ions of RuCl3X, in the gas", "what_changes": "the ligand X", "about": "These values are gathered from the members' own records, and the series may have further members that aren't given here. A pair of members is compared in the methods that have both. The methods disagree on it if two put it in opposite orders, each by more than any stated margin, and it's otherwise too close to tell if one is within that margin. Signs are counted likewise. A percentage is null where the mean size is within the margin. Agreement between methods doesn't show that they're right.", "quantities": [{"quantity": "the vertical ionisation energy, in eV", "methods_and_checks": ["Single points in PySCF, in a triple-zeta basis with diffuse functions (quadruple zeta for CCSD(T)), on ωB97X-D3(BJ) structures, with a shared spin–orbit shift and, unless the value is vertical, zero-point energy. A member may never have been made. The check that follows covers only the members that are marked as within it. On 24 measured vertical ionisation energies of transition metals' compounds (d⁰ and d¹⁰ halides and oxides, metallocenes and two carbonyls), ωB97M-V is off by a mean of 0.22 eV (2.3%), which passes the limit of 5% that was set beforehand, as do its trends."], "members": [{"member": "RuHCl3 (X = H)", "note": "The methods disagree on the spin of RuHCl3: the triplet is lower in PBE0-D3(BJ) and r²SCAN-D4, by up to 0.04 eV. The relaxed RuHCl3 is taken as the singlet in every method.", "ωB97M-V": 9.71, "PBE0-D3(BJ)": 9.42, "r²SCAN-D4": 9.11, "B2GP-PLYP-D3(BJ)": 9.31, "CCSD(T)": 9.49}, {"member": "RuMeCl3 (X = Me)", "note": "The methods disagree on the spin of RuMeCl3: the triplet is lower in r²SCAN-D4, by up to 0.02 eV. The relaxed RuMeCl3 is taken as the singlet in every method.", "ωB97M-V": 9.34, "PBE0-D3(BJ)": 9.04, "r²SCAN-D4": 8.74, "B2GP-PLYP-D3(BJ)": 8.97, "CCSD(T)": 9.14}, {"member": "RuFCl3 (X = F)", "note": "The methods disagree on the spin of RuFCl3: the quintet is lower in PBE0-D3(BJ) and r²SCAN-D4, by up to 0.18 eV. The relaxed RuFCl3 is taken as the singlet in every method.", "ωB97M-V": 10.19, "PBE0-D3(BJ)": 9.85, "r²SCAN-D4": 9.45, "B2GP-PLYP-D3(BJ)": 9.64, "CCSD(T)": 9.89}, {"member": "RuCl4 (X = Cl)", "note": "The methods disagree on the spin of RuCl4: the quintet is lower in r²SCAN-D4, by up to 0.03 eV. The relaxed RuCl4 is taken as the singlet in every method.", "ωB97M-V": 9.9, "PBE0-D3(BJ)": 9.56, "r²SCAN-D4": 9.2, "B2GP-PLYP-D3(BJ)": 9.33, "CCSD(T)": 9.6}, {"member": "RuCl3Br (X = Br)", "note": "The methods disagree on the spin of RuCl3Br: the quintet is lower in r²SCAN-D4, by up to 0.02 eV. The relaxed RuCl3Br is taken as the singlet in every method.", "ωB97M-V": 9.71, "PBE0-D3(BJ)": 9.35, "r²SCAN-D4": 9.01, "B2GP-PLYP-D3(BJ)": 9.12, "CCSD(T)": 9.4}, {"member": "RuCl3(NH2) (X = NH2, amido)", "note": "In the reference determinant of B2GP-PLYP-D3(BJ), RuCl3(NH2)⁺ at the neutral's structure is a mixture of spins (⟨S²⟩ is 0.99, against 0.75 for a pure doublet), which makes B2GP-PLYP-D3(BJ) less sure.", "ωB97M-V": 9.24, "PBE0-D3(BJ)": 8.91, "r²SCAN-D4": 8.56, "B2GP-PLYP-D3(BJ)": 9.01, "CCSD(T)": 8.96}, {"member": "RuCl3(OH) (X = OH, hydroxo)", "ωB97M-V": 9.76, "PBE0-D3(BJ)": 9.41, "r²SCAN-D4": 9.04, "B2GP-PLYP-D3(BJ)": 9.22, "CCSD(T)": 9.46}], "agreement": {"margin": 0.05, "all methods": {"on_each_member's_sign": {"agree": 7, "disagree": 0}, "on_each_pair's_order": {"agree": 16, "disagree": 0, "too_close_to_tell": 5}}, "PBE0-D3(BJ) against ωB97M-V": {"on_each_member's_sign": {"agree": 7, "disagree": 0}, "on_each_pair's_order": {"agree": 18, "disagree": 0, "too_close_to_tell": 3}, "mean_difference": -0.33, "mean_absolute_difference_as_percent_of_the_mean_size": 3.4, "mean_absolute_difference_in_changes_between_members_as_percent_of_their_mean_size": 8.0}, "r²SCAN-D4 against ωB97M-V": {"on_each_member's_sign": {"agree": 7, "disagree": 0}, "on_each_pair's_order": {"agree": 18, "disagree": 0, "too_close_to_tell": 3}, "mean_difference": -0.677, "mean_absolute_difference_as_percent_of_the_mean_size": 7.0, "mean_absolute_difference_in_changes_between_members_as_percent_of_their_mean_size": 16.9}, "B2GP-PLYP-D3(BJ) against ωB97M-V": {"on_each_member's_sign": {"agree": 7, "disagree": 0}, "on_each_pair's_order": {"agree": 16, "disagree": 0, "too_close_to_tell": 5}, "mean_difference": -0.464, "mean_absolute_difference_as_percent_of_the_mean_size": 4.8, "mean_absolute_difference_in_changes_between_members_as_percent_of_their_mean_size": 40.5}, "CCSD(T) against ωB97M-V": {"on_each_member's_sign": {"agree": 7, "disagree": 0}, "on_each_pair's_order": {"agree": 18, "disagree": 0, "too_close_to_tell": 3}, "mean_difference": -0.273, "mean_absolute_difference_as_percent_of_the_mean_size": 2.8, "mean_absolute_difference_in_changes_between_members_as_percent_of_their_mean_size": 12.7}}}, {"quantity": "the adiabatic ionisation energy, in eV", "methods_and_checks": ["Single points in PySCF, in a triple-zeta basis with diffuse functions (quadruple zeta for CCSD(T)), on ωB97X-D3(BJ) structures, with a shared spin–orbit shift and, unless the value is vertical, zero-point energy. A member may never have been made. Each ion has the lowest form that any start reached. Other isomers weren't searched for, and may lie lower. The check that follows covers only the members that are marked as within it. On 23 measured adiabatic ionisation energies of transition metals' compounds (small oxides, carbonyls, Cp compounds and three monofluorides), ωB97M-V is off by a mean of 0.22 eV (2.9%), which passes the limit of 5% that was set beforehand, as do its trends."], "members": [{"member": "RuHCl3 (X = H)", "note": "RuHCl3⁺ has 1 stretched or broken Ru–H bond (2.81 Å) and 1 new Cl–H contact at a bonding distance (1.30 Å). So this value isn't comparable with an intact ion's. The methods disagree on the spin of RuHCl3: the triplet is lower in PBE0-D3(BJ) and r²SCAN-D4, by up to 0.04 eV. The relaxed RuHCl3 is taken as the singlet in every method. The methods disagree on the spin of RuHCl3⁺: the quartet is lower in r²SCAN-D4 and B2GP-PLYP-D3(BJ), by up to 0.48 eV. The relaxed RuHCl3⁺ is taken as the doublet in every method. Its own record has more doubts.", "ωB97M-V": 9.31, "PBE0-D3(BJ)": 9.41, "r²SCAN-D4": 9.61, "B2GP-PLYP-D3(BJ)": 9.6, "CCSD(T)": 9.57}, {"member": "RuMeCl3 (X = Me)", "note": "The methods disagree on the spin of RuMeCl3: the triplet is lower in r²SCAN-D4, by up to 0.02 eV. The relaxed RuMeCl3 is taken as the singlet in every method.", "ωB97M-V": 9.23, "PBE0-D3(BJ)": 8.93, "r²SCAN-D4": 8.68, "B2GP-PLYP-D3(BJ)": 8.87, "CCSD(T)": 9.06}, {"member": "RuFCl3 (X = F)", "note": "The methods disagree on the spin of RuFCl3: the quintet is lower in PBE0-D3(BJ) and r²SCAN-D4, by up to 0.18 eV. The relaxed RuFCl3 is taken as the singlet in every method.", "ωB97M-V": 10.09, "PBE0-D3(BJ)": 9.76, "r²SCAN-D4": 9.44, "B2GP-PLYP-D3(BJ)": 9.62, "CCSD(T)": 9.87}, {"member": "RuCl4 (X = Cl)", "note": "The methods disagree on the spin of RuCl4: the quintet is lower in r²SCAN-D4, by up to 0.03 eV. The relaxed RuCl4 is taken as the singlet in every method.", "ωB97M-V": 9.84, "PBE0-D3(BJ)": 9.5, "r²SCAN-D4": 9.21, "B2GP-PLYP-D3(BJ)": 9.34, "CCSD(T)": 9.61}, {"member": "RuCl3Br (X = Br)", "note": "The methods disagree on the spin of RuCl3Br: the quintet is lower in r²SCAN-D4, by up to 0.02 eV. The relaxed RuCl3Br is taken as the singlet in every method.", "ωB97M-V": 9.65, "PBE0-D3(BJ)": 9.3, "r²SCAN-D4": 9.02, "B2GP-PLYP-D3(BJ)": 9.13, "CCSD(T)": 9.42}, {"member": "RuCl3(NH2) (X = NH2, amido)", "ωB97M-V": 9.11, "PBE0-D3(BJ)": 8.77, "r²SCAN-D4": 8.48, "B2GP-PLYP-D3(BJ)": 8.79, "CCSD(T)": 8.9}, {"member": "RuCl3(OH) (X = OH, hydroxo)", "ωB97M-V": 9.63, "PBE0-D3(BJ)": 9.28, "r²SCAN-D4": 8.97, "B2GP-PLYP-D3(BJ)": 9.17, "CCSD(T)": 9.43}], "agreement": {"margin": 0.05, "all methods": {"on_each_member's_sign": {"agree": 7, "disagree": 0}, "on_each_pair's_order": {"agree": 16, "disagree": 4, "too_close_to_tell": 1}}, "PBE0-D3(BJ) against ωB97M-V": {"on_each_member's_sign": {"agree": 7, "disagree": 0}, "on_each_pair's_order": {"agree": 18, "disagree": 2, "too_close_to_tell": 1}, "mean_difference": -0.273, "mean_absolute_difference_as_percent_of_the_mean_size": 3.2, "mean_absolute_difference_in_changes_between_members_as_percent_of_their_mean_size": 32.4}, "r²SCAN-D4 against ωB97M-V": {"on_each_member's_sign": {"agree": 7, "disagree": 0}, "on_each_pair's_order": {"agree": 16, "disagree": 4, "too_close_to_tell": 1}, "mean_difference": -0.493, "mean_absolute_difference_as_percent_of_the_mean_size": 6.1, "mean_absolute_difference_in_changes_between_members_as_percent_of_their_mean_size": 68.4}, "B2GP-PLYP-D3(BJ) against ωB97M-V": {"on_each_member's_sign": {"agree": 7, "disagree": 0}, "on_each_pair's_order": {"agree": 16, "disagree": 3, "too_close_to_tell": 2}, "mean_difference": -0.334, "mean_absolute_difference_as_percent_of_the_mean_size": 4.4, "mean_absolute_difference_in_changes_between_members_as_percent_of_their_mean_size": 64.4}, "CCSD(T) against ωB97M-V": {"on_each_member's_sign": {"agree": 7, "disagree": 0}, "on_each_pair's_order": {"agree": 17, "disagree": 2, "too_close_to_tell": 2}, "mean_difference": -0.143, "mean_absolute_difference_as_percent_of_the_mean_size": 2.3, "mean_absolute_difference_in_changes_between_members_as_percent_of_their_mean_size": 35.8}}}, {"quantity": "the adiabatic electron affinity, in eV", "methods_and_checks": ["Single points in PySCF, in a triple-zeta basis with diffuse functions (quadruple zeta for CCSD(T)), on ωB97X-D3(BJ) structures, with a shared spin–orbit shift and, unless the value is vertical, zero-point energy. A member may never have been made. Each ion has the lowest form that any start reached. Other isomers weren't searched for, and may lie lower. The check that follows covers only the members that are marked as within it. On 36 measured adiabatic electron affinities of transition metals' compounds (mostly oxides and carbonyls, with only two halides), ωB97M-V is off by a mean of 0.20 eV (9.8%), which passes the limit of 12% that was set beforehand, as do its trends."], "members": [{"member": "RuHCl3 (X = H)", "note": "The methods disagree on the spin of RuHCl3: the triplet is lower in PBE0-D3(BJ) and r²SCAN-D4, by up to 0.04 eV. The relaxed RuHCl3 is taken as the singlet in every method. The methods disagree on the spin of RuHCl3⁻: the quartet is lower in r²SCAN-D4, by up to 0.09 eV. The relaxed RuHCl3⁻ is taken as the doublet in every method. Its own record has more doubts.", "ωB97M-V": 3.53, "PBE0-D3(BJ)": 3.31, "r²SCAN-D4": 3.15, "B2GP-PLYP-D3(BJ)": 3.15, "CCSD(T)": 3.35}, {"member": "RuMeCl3 (X = Me)", "note": "The methods disagree on the spin of RuMeCl3: the triplet is lower in r²SCAN-D4, by up to 0.02 eV. The relaxed RuMeCl3 is taken as the singlet in every method. The methods disagree on the spin of RuMeCl3⁻: the quartet is lower in PBE0-D3(BJ) and r²SCAN-D4, by up to 0.11 eV. The relaxed RuMeCl3⁻ is taken as the doublet in every method. Its own record has more doubts.", "ωB97M-V": 3.38, "PBE0-D3(BJ)": 3.16, "r²SCAN-D4": 3.0, "B2GP-PLYP-D3(BJ)": 3.05, "CCSD(T)": 3.26}, {"member": "RuFCl3 (X = F)", "note": "The methods disagree on the spin of RuFCl3: the quintet is lower in PBE0-D3(BJ) and r²SCAN-D4, by up to 0.18 eV. The relaxed RuFCl3 is taken as the singlet in every method.", "ωB97M-V": 4.41, "PBE0-D3(BJ)": 4.31, "r²SCAN-D4": 4.23, "B2GP-PLYP-D3(BJ)": 4.21, "CCSD(T)": 4.46}, {"member": "RuCl4 (X = Cl)", "note": "The methods disagree on the spin of RuCl4: the quintet is lower in r²SCAN-D4, by up to 0.03 eV. The relaxed RuCl4 is taken as the singlet in every method.", "ωB97M-V": 4.25, "PBE0-D3(BJ)": 4.12, "r²SCAN-D4": 4.01, "B2GP-PLYP-D3(BJ)": 3.94, "CCSD(T)": 4.25}, {"member": "RuCl3Br (X = Br)", "note": "The methods disagree on the spin of RuCl3Br: the quintet is lower in r²SCAN-D4, by up to 0.02 eV. The relaxed RuCl3Br is taken as the singlet in every method.", "ωB97M-V": 4.2, "PBE0-D3(BJ)": 4.06, "r²SCAN-D4": 3.93, "B2GP-PLYP-D3(BJ)": 3.82, "CCSD(T)": 4.16}, {"member": "RuCl3(NH2) (X = NH2, amido)", "note": "The doublet of RuCl3(NH2)⁻ lies too close to its quartet to be sure of its spin.", "ωB97M-V": 3.43, "PBE0-D3(BJ)": 3.32, "r²SCAN-D4": 3.27, "B2GP-PLYP-D3(BJ)": 3.13, "CCSD(T)": 3.4}, {"member": "RuCl3(OH) (X = OH, hydroxo)", "ωB97M-V": 3.96, "PBE0-D3(BJ)": 3.86, "r²SCAN-D4": 3.79, "B2GP-PLYP-D3(BJ)": 3.7, "CCSD(T)": 3.96}], "agreement": {"margin": 0.05, "all methods": {"on_each_member's_sign": {"agree": 7, "disagree": 0}, "on_each_pair's_order": {"agree": 18, "disagree": 1, "too_close_to_tell": 2}}, "PBE0-D3(BJ) against ωB97M-V": {"on_each_member's_sign": {"agree": 7, "disagree": 0}, "on_each_pair's_order": {"agree": 18, "disagree": 0, "too_close_to_tell": 3}, "mean_difference": -0.146, "mean_absolute_difference_as_percent_of_the_mean_size": 3.8, "mean_absolute_difference_in_changes_between_members_as_percent_of_their_mean_size": 11.7}, "r²SCAN-D4 against ωB97M-V": {"on_each_member's_sign": {"agree": 7, "disagree": 0}, "on_each_pair's_order": {"agree": 18, "disagree": 1, "too_close_to_tell": 2}, "mean_difference": -0.254, "mean_absolute_difference_as_percent_of_the_mean_size": 6.6, "mean_absolute_difference_in_changes_between_members_as_percent_of_their_mean_size": 21.7}, "B2GP-PLYP-D3(BJ) against ωB97M-V": {"on_each_member's_sign": {"agree": 7, "disagree": 0}, "on_each_pair's_order": {"agree": 18, "disagree": 0, "too_close_to_tell": 3}, "mean_difference": -0.309, "mean_absolute_difference_as_percent_of_the_mean_size": 8.0, "mean_absolute_difference_in_changes_between_members_as_percent_of_their_mean_size": 15.0}, "CCSD(T) against ωB97M-V": {"on_each_member's_sign": {"agree": 7, "disagree": 0}, "on_each_pair's_order": {"agree": 18, "disagree": 0, "too_close_to_tell": 3}, "mean_difference": -0.0457, "mean_absolute_difference_as_percent_of_the_mean_size": 1.5, "mean_absolute_difference_in_changes_between_members_as_percent_of_their_mean_size": 18.0}}}, {"quantity": "the peak of the total cross section for ionisation by electrons, in Å²", "methods_and_checks": ["The binary-encounter-Bethe (BEB) model, on PySCF's Hartree–Fock orbitals with its threshold moved to DFT's ionisation energy, or on G₀W₀'s levels from ωB97X-D3(BJ). Both have core potentials beyond Ne. On 1 measured peak cross section of a transition metal's compound, BEB on Hartree–Fock's levels is off by 0.30 Å² (2.0%), but that is too few to judge."], "members": [{"member": "RuHCl3 (X = H)", "note": "The methods disagree on the spin of RuHCl3: the triplet is lower in PBE0-D3(BJ) and r²SCAN-D4, by up to 0.04 eV. The relaxed RuHCl3 is taken as the singlet in every method.", "BEB on Hartree–Fock's levels": 14.0, "BEB on G₀W₀'s levels": 16.1}, {"member": "RuMeCl3 (X = Me)", "note": "The methods disagree on the spin of RuMeCl3: the triplet is lower in r²SCAN-D4, by up to 0.02 eV. The relaxed RuMeCl3 is taken as the singlet in every method.", "BEB on Hartree–Fock's levels": 16.6, "BEB on G₀W₀'s levels": 19.1}, {"member": "RuFCl3 (X = F)", "note": "The methods disagree on the spin of RuFCl3: the quintet is lower in PBE0-D3(BJ) and r²SCAN-D4, by up to 0.18 eV. The relaxed RuFCl3 is taken as the singlet in every method.", "BEB on Hartree–Fock's levels": 13.8, "BEB on G₀W₀'s levels": 16.0}, {"member": "RuCl4 (X = Cl)", "note": "The methods disagree on the spin of RuCl4: the quintet is lower in r²SCAN-D4, by up to 0.03 eV. The relaxed RuCl4 is taken as the singlet in every method.", "BEB on Hartree–Fock's levels": 16.1, "BEB on G₀W₀'s levels": 18.7}, {"member": "RuCl3Br (X = Br)", "note": "The methods disagree on the spin of RuCl3Br: the quintet is lower in r²SCAN-D4, by up to 0.02 eV. The relaxed RuCl3Br is taken as the singlet in every method.", "BEB on Hartree–Fock's levels": 16.9, "BEB on G₀W₀'s levels": 19.6}, {"member": "RuCl3(NH2) (X = NH2, amido)", "BEB on Hartree–Fock's levels": 16.0, "BEB on G₀W₀'s levels": 19.0}, {"member": "RuCl3(OH) (X = OH, hydroxo)", "BEB on Hartree–Fock's levels": 14.6, "BEB on G₀W₀'s levels": 17.4}], "agreement": {"BEB on G₀W₀'s levels against BEB on Hartree–Fock's levels": {"on_each_member's_sign": {"agree": 7, "disagree": 0}, "on_each_pair's_order": {"agree": 20, "disagree": 1}, "mean_difference": 2.56, "mean_absolute_difference_as_percent_of_the_mean_size": 16.6, "mean_absolute_difference_in_changes_between_members_as_percent_of_their_mean_size": 25.6}}}, {"quantity": "the mean static electronic polarisability, in Å³", "methods_and_checks": ["ωB97M-V without its VV10 term, in PySCF, with all electrons in x2c-TZVPPall and diffuse functions. The polarisability is the electronic part alone, from the dipole in small static fields. The check that follows covers only the members that are marked as within it. On 16 measured polarisabilities (of hydrides, halides, three metallocenes and OsO4), ωB97M-V is off by a mean of 0.31 Å³ (3.6%), which passes the limit of 6% that was set beforehand, as do its trends."], "members": [{"member": "RuHCl3 (X = H)", "note": "The methods disagree on the spin of RuHCl3: the triplet is lower in PBE0-D3(BJ) and r²SCAN-D4, by up to 0.04 eV. The relaxed RuHCl3 is taken as the singlet in every method.", "ωB97M-V": 12.8}, {"member": "RuMeCl3 (X = Me)", "note": "The methods disagree on the spin of RuMeCl3: the triplet is lower in r²SCAN-D4, by up to 0.02 eV. The relaxed RuMeCl3 is taken as the singlet in every method.", "ωB97M-V": 15.2}, {"member": "RuFCl3 (X = F)", "note": "The methods disagree on the spin of RuFCl3: the quintet is lower in PBE0-D3(BJ) and r²SCAN-D4, by up to 0.18 eV. The relaxed RuFCl3 is taken as the singlet in every method.", "ωB97M-V": 12.9}, {"member": "RuCl4 (X = Cl)", "note": "The methods disagree on the spin of RuCl4: the quintet is lower in r²SCAN-D4, by up to 0.03 eV. The relaxed RuCl4 is taken as the singlet in every method.", "ωB97M-V": 15.6}, {"member": "RuCl3Br (X = Br)", "note": "The methods disagree on the spin of RuCl3Br: the quintet is lower in r²SCAN-D4, by up to 0.02 eV. The relaxed RuCl3Br is taken as the singlet in every method.", "ωB97M-V": 16.8}, {"member": "RuCl3(NH2) (X = NH2, amido)", "ωB97M-V": 14.3}, {"member": "RuCl3(OH) (X = OH, hydroxo)", "ωB97M-V": 13.4}]}]}